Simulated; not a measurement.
{"formula": "Nd2B6O10(OH)4·H2O", "space_group": "C2/c", "property": "Bader charges", "method": {"name": "r²SCAN+rVV10, with Bader's analysis of the density", "program": "our DFT code", "known_error": "In our tests on ten compounds of lanthanides with 4f in the core, our DFT code's charge on the lanthanide was 0.03 to 0.08 e higher than VASP's, and no other element's differed by more."}, "notes": ["Sites are numbered by element in the order of the structure's list, and are given only where an element's atoms differ by 0.05 e or more.", "A Bader charge is not an oxidation state: in a salt it's usually smaller, and in an alloy it also counts how the atoms share the space.", "Our own script averages the atoms' charges, and gives any maximum of the density on a bond between two like atoms of a non-metal or metalloid to those atoms.", "The remaining notes are on the crystal's structure and ground state.", "Nd is calculated as trivalent, with its 4f electrons held in the core, so their moment and levels are left out. Its PAW file is pslibrary's, regenerated with an added f projector that was set by agreement with VASP.", "The gap in r²SCAN+rVV10 is usually too narrow, but the 4f levels that are left out, above all Pr's and Tb's, can really lie inside a wide gap, and make the real one narrower still."], "values": {"mean_charges_e": {"Nd": 2.31, "H": 0.65, "B": 2.43, "O": -1.54}, "charges_of_unlike_sites_e": {"O1": -1.26, "O2": -1.47, "O3": -1.62, "O4": -1.46, "O5": -1.62, "O6": -1.62, "O7": -1.6, "O8": -1.54}, "mean_basin_volumes_Å3": {"Nd": 16.4, "H": 1.5, "B": 1.3, "O": 14.7}}, "structure": {"cell": {"a": 21.616, "b": 4.358, "c": 12.106, "beta": 108.42}, "sites": [["Nd", "8f", 0.2022, 0.0609, 0.3327], ["H", "8f", 0.0145, 0.3388, 0.9305], ["H", "8f", 0.0059, 0.0823, 0.1908], ["H", "8f", 0.0742, 0.3881, 0.3016], ["B", "8f", 0.0779, 0.2469, 0.5816], ["B", "8f", 0.1372, 0.4791, 0.9618], ["B", "8f", 0.1817, 0.0286, 0.5753], ["O", "4e", 0, 0.2246, 0.25], ["O", "8f", 0.0228, 0.2067, 0.6115], ["O", "8f", 0.0804, 0.4611, 0.5007], ["O", "8f", 0.1208, 0.4447, 0.3361], ["O", "8f", 0.131, 0.0647, 0.6355], ["O", "8f", 0.1574, 0.1628, 0.9727], ["O", "8f", 0.193, 0.3318, 0.5287], ["O", "8f", 0.2418, 0.0657, 0.1619]], "relaxed_in": "r²SCAN+rVV10", "starting_structure": "a measured one from the Crystallography Open Database"}, "ground_state": {"method": "r²SCAN+rVV10", "program": "our DFT code", "energy_above_hull_meV_per_atom": 0, "magnetic_order_without_4f_moments": "none"}, "run_times": {"this_property": ["Our DFT code, r²SCAN+rVV10 single point with Bader charges (58 atoms, 81 k-points): 52 s on 16 vCPUs (AMD EPYC)."]}}